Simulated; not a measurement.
{"material": "amorphous Be₀.₆Ta₀.₄O₁.₆ on 4H-SiC", "family": "amorphous insulators on GaN and silicon carbide", "design": {"channel": "4H-SiC", "host": "Be", "guest": "Ta", "share": 0.4, "nitrogen": 0}, "what": "one cell of amorphous Be₀.₆Ta₀.₄O₁.₆", "formula": "Be27Ta18O72", "method": "Quenched from the melt with the learned potential PET-MAD, which also gave the vibrations, and relaxed with its cell in r²SCAN (our DFT code). The gap with vibrations is from one snapshot, so its difference from the gap at rest is noisy. A gap is at Γ. It passes over one filled level for every 20 anions, and up to as many empty ones that are spread over fewer than ten atoms. The optical permittivity is from r²SCAN in VASP.", "check_against_measurements": {"summary": "Barriers for holes were compared with 18 photoemission values from three groups, mostly of simple oxides on GaN. A change of insulator within one group's values was 0.63 eV off, against 1.03 eV for predicting no change, but among the metal oxides alone it was hardly better than predicting no change. Barriers for electrons failed the same check (1.6 eV off, no better than no change), and oxynitrides, the interface's own dipole and the other properties are unchecked.", "properties": {"barrier for holes": {"bar": "missed, with an error in a change of 0.63 eV, where 0.5 was allowed and predicting no change gives 1.03", "least_change_taken_as_resolved": "0.65 eV"}}, "failed": {"barrier for electrons": "an error in a change of 1.63 eV, against a bar of 0.50 and 1.60 for predicting no change"}}, "known_limit": "Against 12 measured cases on GaN and SiC, ten of this method's conduction edges were within about 0.8 eV, as often high as low. MgO's was about 3 eV too low, and that of an oxide of Al and Ti 1.5 eV too high. So a change in the barrier for electrons between insulators was no better than predicting none.", "caveats": ["By our own rule, a cell is partly crystallised if its cations' strongest Bragg peak is over half a perfect crystal's. Glassy ones have 0.15 to 0.4 of it, and some lie between.", "The hybrid's gaps of these glasses can miss those of real films by about 2 eV either way. Silica's is 9.9 eV against a measured 8.9 (Afanas'ev and Stesmans, 2000), and MgO's barriers on GaN are 2.3 eV for holes and 0.1 for electrons, against a measured 1.2 and 2.8 (Supardan and colleagues, 2019)."], "quench_ps": 15.0, "partly_crystallised": false, "density_g_cm3": 5.179, "optical_permittivity_zz": 3.27, "gap_ev": {"r2scan": 4.247, "hse06": 5.36, "dielectric_dependent_pbe0": 6.67, "dielectric_dependent_pbe0_with_vibrations": 6.311}, "cations": {"Be": {"anions_around": 3.37, "median_bond_angstrom": 1.569}, "Ta": {"anions_around": 5.556, "median_bond_angstrom": 1.975}}, "largest_force_left_ev_angstrom": 0.039, "structure_from_learned_potential": {"lattice_angstrom": [[11.384, 0.0, 0.0], [0.0, 11.384, 0.0], [0.0, 0.0, 11.384]], "sites_fractional": [["O", 0.551, 0.4932, 0.69], ["O", 0.7248, 0.6099, 0.838], ["O", 0.6848, 0.0366, 0.8002], ["O", 0.5902, 0.2822, 0.5453], ["Be", 0.9881, 0.099, 0.7877], ["O", 0.8053, 0.4037, 0.8556], ["O", 0.6526, 0.2901, 0.7761], ["Be", 0.5798, 0.8626, 0.2872], ["Ta", 0.8905, 0.5522, 0.8587], ["Be", 0.6812, 0.7564, 0.877], ["O", 0.1827, 0.419, 0.4187], ["Be", 0.9225, 0.8183, 0.8528], ["Be", 0.6759, 0.312, 0.2525], ["O", 0.4854, 0.1506, 0.7031], ["Be", 0.9256, 0.3187, 0.2728], ["O", 0.431, 0.509, 0.4573], ["Be", 0.2153, 0.7156, 0.2769], ["Ta", 0.5527, 0.5897, 0.0906], ["Be", 0.3067, 0.0145, 0.6588], ["Be", 0.1989, 0.3933, 0.5558], ["O", 0.3601, 0.5459, 0.8061], ["O", 0.0104, 0.6512, 0.5504], ["O", 0.9346, 0.3207, 0.4102], ["O", 0.0132, 0.0992, 0.6484], ["Be", 0.1413, 0.2254, 0.2002], ["Ta", 0.0485, 0.6967, 0.0882], ["O", 0.1085, 0.3023, 0.6099], ["O", 0.5689, 0.8141, 0.8064], ["O", 0.7886, 0.8416, 0.8997], ["O", 0.3564, 0.7774, 0.9234], ["O", 0.3895, 0.5794, 0.0585], ["Be", 0.3698, 0.2177, 0.6576], ["O", 0.2092, 0.7966, 0.3907], ["Ta", 0.3885, 0.5266, 0.6452], ["Ta", 0.527, 0.7893, 0.5387], ["O", 0.2626, 0.1404, 0.6545], ["Ta", 0.4825, 0.3414, 0.4408], ["Be", 0.4876, 0.7682, 0.9058], ["O", 0.2319, 0.3411, 0.1887], ["O", 0.16, 0.78, 0.1648], ["O", 0.496, 0.2436, 0.0307], ["O", 0.3785, 0.227, 0.4018], ["O", 0.706, 0.0527, 0.0385], ["O", 0.9886, 0.486, 0.7474], ["O", 0.799, 0.365, 0.2273], ["Be", 0.3846, 0.9902, 0.2236], ["Ta", 0.0911, 0.6244, 0.7013], ["O", 0.331, 0.999, 0.3469], ["O", 0.9193, 0.8271, 0.3569], ["O", 0.9999, 0.4431, 0.2294], ["O", 0.6462, 0.1859, 0.2185], ["O", 0.0612, 0.8904, 0.5399], ["Ta", 0.3332, 0.2409, 0.0559], ["Be", 0.1774, 0.8605, 0.6088], ["Ta", 0.1673, 0.4768, 0.2712], ["O", 0.0816, 0.6355, 0.3104], ["Ta", 0.8463, 0.5275, 0.1992], ["O", 0.6986, 0.7951, 0.2882], ["O", 0.4878, 0.8213, 0.3866], ["O", 0.7906, 0.5907, 0.3358], ["O", 0.8653, 0.1617, 0.8419], ["Be", 0.1415, 0.1855, 0.6991], ["Be", 0.7029, 0.6875, 0.3782], ["O", 0.1415, 0.6043, 0.8681], ["Be", 0.5878, 0.2349, 0.6702], ["O", 0.5537, 0.9347, 0.6096], ["O", 0.1699, 0.7649, 0.6983], ["O", 0.8992, 0.7062, 0.1704], ["O", 0.6604, 0.7058, 0.5062], ["O", 0.8431, 0.282, 0.6475], ["O", 0.5336, 0.9663, 0.2114], ["O", 0.2122, 0.5229, 0.6244], ["O", 0.2861, 0.9233, 0.5628], ["O", 0.3849, 0.1329, 0.1784], ["Be", 0.0374, 0.1379, 0.332], ["Be", 0.2976, 0.1305, 0.3464], ["Be", 0.008, 0.1338, 0.0977], ["Ta", 0.3249, 0.9365, 0.9565], ["O", 0.334, 0.9269, 0.1143], ["O", 0.1394, 0.1732, 0.0692], ["Be", 0.1658, 0.121, 0.9351], ["Ta", 0.9627, 0.2455, 0.5485], ["O", 0.9407, 0.6991, 0.7822], ["Be", 0.8018, 0.2715, 0.7794], ["O", 0.0999, 0.1685, 0.8281], ["Be", 0.0132, 0.0152, 0.5425], ["O", 0.2794, 0.3765, 0.9595], ["O", 0.571, 0.3742, 0.3088], ["O", 0.1575, 0.5594, 0.0887], ["Be", 0.2856, 0.9081, 0.4279], ["Ta", 0.8092, 0.0187, 0.9138], ["O", 0.3586, 0.3527, 0.6088], ["Be", 0.4207, 0.5787, 0.3345], ["O", 0.0125, 0.8026, 0.9701], ["O", 0.4137, 0.688, 0.6067], ["Ta", 0.0436, 0.7556, 0.4285], ["O", 0.1627, 0.9755, 0.9408], ["O", 0.713, 0.5399, 0.1037], ["O", 0.985, 0.2017, 0.2175], ["O", 0.9582, 0.9575, 0.829], ["Ta", 0.2693, 0.5374, 0.9529], ["O", 0.309, 0.1333, 0.9375], ["O", 0.9482, 0.0312, 0.0341], ["O", 0.3603, 0.9624, 0.7721], ["Be", 0.033, 0.9441, 0.9563], ["O", 0.9349, 0.5552, 0.0171], ["Ta", 0.6399, 0.4523, 0.8233], ["Be", 0.832, 0.789, 0.2618], ["O", 0.1674, 0.1554, 0.3152], ["O", 0.9737, 0.0984, 0.4436], ["O", 0.4945, 0.0, 0.9478], ["Ta", 0.5641, 0.1012, 0.1128], ["O", 0.5235, 0.6126, 0.2499], ["O", 0.5828, 0.7222, 0.9976], ["O", 0.294, 0.5959, 0.284], ["O", 0.5555, 0.4658, 0.958], ["Ta", 0.5292, 0.9888, 0.7726]]}, "structure_after_r2scan": {"lattice_angstrom": [[11.565, 0.265, 0.165], [0.265, 11.308, -0.027], [0.165, -0.027, 11.414]], "sites_fractional": [["O", 0.5271, 0.5159, 0.7161], ["O", 0.7347, 0.6192, 0.8267], ["O", 0.683, 0.0421, 0.7915], ["O", 0.5946, 0.2581, 0.5437], ["Be", 0.9906, 0.1039, 0.7837], ["O", 0.8135, 0.4102, 0.8352], ["O", 0.6542, 0.3048, 0.7684], ["Be", 0.5852, 0.8625, 0.2868], ["Ta", 0.9022, 0.5476, 0.8576], ["Be", 0.7023, 0.7617, 0.8389], ["O", 0.1718, 0.405, 0.4111], ["Be", 0.9299, 0.8225, 0.8521], ["Be", 0.6807, 0.3064, 0.2503], ["O", 0.4889, 0.1557, 0.7187], ["Be", 0.9254, 0.3174, 0.2704], ["O", 0.4221, 0.4954, 0.4576], ["Be", 0.2037, 0.7062, 0.281], ["Ta", 0.5513, 0.5929, 0.0968], ["Be", 0.3057, 0.019, 0.6573], ["Be", 0.1626, 0.409, 0.5439], ["O", 0.2938, 0.559, 0.7875], ["O", 0.0297, 0.6492, 0.5792], ["O", 0.9365, 0.321, 0.4065], ["O", 0.0219, 0.104, 0.6451], ["Be", 0.1411, 0.2199, 0.1963], ["Ta", 0.0481, 0.6942, 0.0708], ["O", 0.0993, 0.3101, 0.6093], ["O", 0.5797, 0.8119, 0.8095], ["O", 0.7944, 0.8476, 0.876], ["O", 0.3697, 0.7787, 0.9153], ["O", 0.3916, 0.5757, 0.05], ["Be", 0.3757, 0.2208, 0.6735], ["O", 0.2015, 0.7952, 0.3908], ["Ta", 0.3788, 0.5231, 0.6346], ["Ta", 0.5219, 0.7882, 0.539], ["O", 0.2686, 0.1512, 0.6598], ["Ta", 0.4859, 0.3249, 0.4461], ["Be", 0.5022, 0.7796, 0.9176], ["O", 0.2309, 0.3318, 0.1821], ["O", 0.151, 0.7622, 0.1629], ["O", 0.4909, 0.2382, 0.0249], ["O", 0.3824, 0.2189, 0.4], ["O", 0.7002, 0.0446, 0.0261], ["O", 0.0339, 0.484, 0.7824], ["O", 0.8002, 0.3615, 0.2249], ["Be", 0.3848, 0.9827, 0.2169], ["Ta", 0.1207, 0.6286, 0.7272], ["O", 0.3281, 0.992, 0.3409], ["O", 0.9127, 0.8063, 0.3808], ["O", 0.9977, 0.4405, 0.2273], ["O", 0.6464, 0.1849, 0.2053], ["O", 0.0584, 0.8873, 0.5511], ["Ta", 0.3294, 0.2378, 0.0509], ["Be", 0.1754, 0.8663, 0.6143], ["Ta", 0.1612, 0.4713, 0.2675], ["O", 0.0836, 0.6264, 0.3293], ["Ta", 0.8444, 0.5275, 0.2004], ["O", 0.7047, 0.7941, 0.2942], ["O", 0.4956, 0.8254, 0.388], ["O", 0.7896, 0.5858, 0.3411], ["O", 0.8609, 0.1661, 0.8269], ["Be", 0.1425, 0.1941, 0.6982], ["Be", 0.7075, 0.6892, 0.3867], ["O", 0.1367, 0.6493, 0.9122], ["Be", 0.5889, 0.2346, 0.6754], ["O", 0.5493, 0.9315, 0.6134], ["O", 0.1796, 0.7741, 0.7085], ["O", 0.9075, 0.6974, 0.1776], ["O", 0.6568, 0.7003, 0.5131], ["O", 0.8393, 0.2869, 0.6353], ["O", 0.5332, 0.9618, 0.2067], ["O", 0.2103, 0.5215, 0.6039], ["O", 0.2761, 0.9314, 0.5603], ["O", 0.3834, 0.1283, 0.1733], ["Be", 0.0417, 0.1353, 0.3301], ["Be", 0.2998, 0.1277, 0.341], ["Be", 0.0054, 0.1395, 0.0932], ["Ta", 0.3214, 0.9341, 0.9526], ["O", 0.3301, 0.9221, 0.1101], ["O", 0.1356, 0.1744, 0.0646], ["Be", 0.1634, 0.1221, 0.9315], ["Ta", 0.9638, 0.2456, 0.5435], ["O", 0.9566, 0.6966, 0.7907], ["Be", 0.7996, 0.2786, 0.7673], ["O", 0.0973, 0.1722, 0.8263], ["Be", 0.0161, 0.0151, 0.5433], ["O", 0.2883, 0.3777, 0.9533], ["O", 0.5772, 0.3649, 0.3184], ["O", 0.1567, 0.5421, 0.0923], ["Be", 0.275, 0.9076, 0.4241], ["Ta", 0.8072, 0.0248, 0.9002], ["O", 0.3889, 0.3502, 0.6229], ["Be", 0.4101, 0.5657, 0.3348], ["O", 0.9939, 0.821, 0.9812], ["O", 0.407, 0.6844, 0.5936], ["Ta", 0.0443, 0.7461, 0.448], ["O", 0.1595, 0.974, 0.9388], ["O", 0.7126, 0.5493, 0.1105], ["O", 0.9869, 0.1979, 0.2183], ["O", 0.9634, 0.9623, 0.8232], ["Ta", 0.2682, 0.5407, 0.9612], ["O", 0.3045, 0.1292, 0.934], ["O", 0.9416, 0.05, 0.0226], ["O", 0.3635, 0.9658, 0.7673], ["Be", 0.028, 0.9548, 0.9533], ["O", 0.9326, 0.5534, 0.016], ["Ta", 0.6438, 0.4682, 0.8186], ["Be", 0.8393, 0.7787, 0.2743], ["O", 0.1694, 0.1549, 0.3128], ["O", 0.9786, 0.0943, 0.4412], ["O", 0.4911, 0.9908, 0.9461], ["Ta", 0.5622, 0.0987, 0.1092], ["O", 0.5102, 0.6056, 0.2545], ["O", 0.5683, 0.7345, 0.0267], ["O", 0.288, 0.5832, 0.2826], ["O", 0.5726, 0.4709, 0.961], ["Ta", 0.5297, 0.9912, 0.7749]]}, "run_times": ["r²SCAN and HSE06 on the channel's crystal in our DFT code (8 atoms): 8 s on 16 vCPUs (Intel Xeon).", "melt, quench and vibrations of the glass with PET-MAD, 6 runs (117 atoms): 2,863 to 4,003 s each on 4 vCPUs (AMD EPYC).", "r²SCAN relaxation of the glass in our DFT code, 6 runs (117 atoms): 340 to 501 s each on 16 vCPUs (AMD EPYC, Intel Xeon).", "levels of the glass in our DFT code, once with HSE06 and twice with dielectric-dependent PBE0, 6 runs (117 atoms): 192 to 860 s each on 16 vCPUs (AMD EPYC, Intel Xeon).", "melt and quench of the insulator on the channel with PET-MAD, 10 runs (284 atoms): 579 to 1,883 s each on 16 vCPUs (AMD EPYC, Intel Xeon).", "r²SCAN relaxation of the stack in our DFT code, 10 runs (380 atoms): 166 to 688 s each on 16 vCPUs (Intel Xeon)."]}